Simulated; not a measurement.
{"title": "Co-reactant's ligand exchange, on α-cristobalite SiO₂(101) with 4.9 single silanols per nm²: first Si(OEt)₄ binds at O–H and loses OEt as EtOH; then H₂O replaces the grafted group's OEt with OH, releasing EtOH; and in this step H₂O replaces the grafted group's OEt with OH, releasing EtOH", "sort": "co-reactant's ligand exchange", "process": "Steps of this sort occur in a co-reactant's half-cycle of atomic layer deposition. These molecules and this surface are one of many combinations that were calculated for comparison, and need not be a working process.", "equation": "O–Si(OH)(OEt)₂* + H₂O → O–Si(OH)₂(OEt)* + EtOH", "notation": "A star marks what is bound to the surface. The atoms before a grafted atom count the surface's hydrogens that its ligands have taken, and it may be bonded to more. OEt is ethoxo.", "surface": "α-cristobalite SiO₂(101) with 4.9 single silanols per nm², carrying the product of O–H* + Si(OEt)₄ → O–Si(OEt)₃* + EtOH, and then of O–Si(OEt)₃* + H₂O → O–Si(OH)(OEt)₂* + EtOH. Its Si atom is bonded to one O of the face's own", "molecules": ["Si(OEt)₄, tetraethoxysilane (TEOS)", "H₂O, water", "EtOH, ethanol"], "series": [{"series": "on α-cristobalite SiO₂(101) with 4.9 single silanols per nm²: first SiL₄ binds at O–H and loses L as HL; then H₂O replaces the grafted group's L with OH, releasing HL; and in this step H₂O replaces the grafted group's L with OH, releasing HL", "what_changes": "the ligand L", "here": "OEt"}, {"series": "on α-cristobalite SiO₂(101) with 4.9 single silanols per nm²: H₂O replaces one OEt of grafted Si(OEt)₄ after another", "what_changes": "the number of ligands already replaced", "here": 1}], "method": {"slab": "The slab was cut from the bulk crystal, with two sheets of tetrahedra. Its lowest layers are held at the bulk's places, and their cut bonds are capped with H. Its top was annealed with the learned potential PET-MAD-S 1.6, and r²SCAN+rVV10 then chose among several forms. The cell has r²SCAN+rVV10's own lattice constants. For this record DFT relaxed all but the 40 held atoms of the slab's 130 (Si₃₃C₄H₂₆O₆₇), in a periodic cell of 12.86 by 12.86 Å at 99° (1.63 nm²) that is 25 Å high. Any DFT that went into making the slab beforehand, as for its lattice constants, was done in our DFT code, another plane-wave PAW code.", "dft": "Plane-wave PAW DFT in VASP 6.6.1, with a cutoff of 500 eV, the Γ point alone, Gaussian smearing of 0.01 eV and a dipole correction. Each gas is one molecule in a box, at the same cutoff. The PAW datasets are VASP's C_GW_new, H_GW, O_GW_new and Si, whose projectors are applied in real space on slabs. Structures were converged on r²SCAN+rVV10's own forces, to 0.03 eV/Å unless a doubt says otherwise, by our optimiser, in which a learned potential only chooses the next point. Each energy is then a single point from a fresh start, with its total moment held at a whole number. Where a closed shell on a slab had orbitals that polarise easily, or a narrow gap, a start with opposed moments was tried too, and a triplet if that won, if the gap was narrow or, in r²SCAN+rVV10, if one atom had filled and empty levels close together. A molecule with a small gap was tried at other total moments. Other methods began from r²SCAN+rVV10's moments, and on a slab kept an open shell's total. The lowest state is given, and that search can miss a lower one. The values in HSE06-D3(BJ), rev-vdW-DF2 and RPBE are such single points on r²SCAN+rVV10's structures, and not those methods' own minima or saddles. RPBE has no dispersion term, so can put a state that dispersion binds, as it does a large adsorbed molecule, far too high. Short launches in RPBE start each run, seed its spins, and print the charges of r²SCAN+rVV10's orbitals, which they then hold still. Their energies and forces, of which VASP can warn, aren't used.", "search": "Paths were searched with the potential PET-MAD (PET-MAD-S 1.6, learned from r²SCAN without spin), with D3(BJ) added. From 4 choices of reacting atoms it relaxed 215 poses with the bonds half made, tried to climb from 32 of them to saddles, and drove the bonds from 20 other starts, and found 50 paths, repeats included. The choices were of these sorts: at the grafted Si, with the molecule's hydrogen going straight to the OEt; at the grafted Si, with the molecule's proton passed on by an OH bonded to one Si. A second learned potential made 162 further searches for saddles and relaxed 200 poses of the adsorbed gas. The path that is given began as the second potential's proposal. 10 of the lowest paths were then tried in DFT. The record gives one that runs downhill from the gas if there is one, and otherwise the lowest, preferring those without side reactions. Each saddle has a negative curvature in DFT, and was followed down on both sides. A lower path, or another reaction altogether, may exist. Any barrier between the gas and the path's start wasn't searched for in DFT.", "clusters": "A value “on a cluster” is the slab's in HSE06-D3(BJ), plus the named method's less HSE06-D3(BJ)'s on C2H14O6Si2, which is cut from each structure around the reacting atoms, with H on its 5 cut bonds. A gas is its own cluster. Those runs are PySCF's, all-electron and scalar-relativistic (X2C), with density fitting and no counterpoise correction. The functionals are in x2c-TZVPPall with added diffuse functions, and the VV10 and rVV10 terms are evaluated on densities that were converged without them. CCSD(T) is on restricted Hartree–Fock orbitals in x2c-TZVPPall, with a frozen core, and without the empty natural orbitals that MP2 and HSE06 hardly fill. MP2 adds those orbitals and the step to x2c-QZVPPall with diffuse functions, without extrapolating. Whatever the cluster leaves out, such as most of a molecule's binding by dispersion, stays the hybrid's. As a test of the cut, the change from r²SCAN+rVV10 to HSE06-D3(BJ) in the barrier differs by 0.06 eV between cluster and slab, or 5% of that value. In six other cases, ωB97M-V's values on a cluster lay a mean 0.07 eV (6%) from its values on the whole slab in our DFT code, mostly binding more, and 0.19 eV (25%) for one adsorption.", "zero_point_terms": "They are harmonic, from the vibrations of 19 atoms at and around the reacting bonds, with all the others held. Each is for r²SCAN+rVV10's own states, and needn't suit a method whose value is between others. DFT's are from central differences of 0.03 Å, which soften the turning of an X–H, so that a free H₂'s or HF's reads up to about 200i cm⁻¹. "}, "known_errors": ["This sort of step missed our check against measurements. Against 4 measured apparent activation energies, of silanes with silica's OH and of water with Al–CH₃, with zero-point terms added, r²SCAN+rVV10 was off by 0.27 eV on average (31% of their mean size), and too low in 2. On the same structures the error was 0.26 eV (30%) in HSE06-D3(BJ), 0.28 eV (33%) in rev-vdW-DF2, 0.48 eV (56%) in RPBE. Of 5 differences over 0.3 eV between those cases, r²SCAN+rVV10 had the right sign in 3, and was off by 0.45 eV (55%) on average. One reference was measured in supercritical CO₂, and one is our slope through two measured rates. No barrier of a metal precursor, or on a nitride, was checked. As a rough test of energies, one molecule's ligand exchanges in r²SCAN+rVV10 released this share of a whole cycle's measured heat, which includes the film's condensation: 72% for Al₂O₃. These checks, and any counts of repeated searches, are from calculations in our DFT code, another code. On our DFT code's structures for 81 cases, VASP's barriers and energies differed from that code's by a mean 0.016 eV in r²SCAN+rVV10 (1.4% of their mean size), by 0.009 eV or less in HSE06-D3(BJ) and RPBE (under 1%), and by 0.031 eV in rev-vdW-DF2 (3%). In the 38 quickest of 64 cases that were repeated whole, r²SCAN+rVV10's values differed by a median 0.013 eV (1%). But three of those searches ended with another path or site, and had values up to fourfold, or 1.5 eV, apart.", "In 97 random steps of this kind, searched with one potential, a second search with twice the tries found a path more than 0.1 eV lower, or one with no barrier, in 16, where barriers averaged 0.9 eV. Three slower ones hadn't ended, and neither search can find a mechanism that wasn't among its routes.", "In our DFT code, a finer k-mesh moved barriers and reaction energies by under 0.01 eV on average (under 1%), and by 0.17 eV at most.", "Energies are electronic ones, extrapolated to no smearing, with no zero-point, thermal or entropy terms and no spin–orbit coupling. They hold for this slab and coverage, and the slab's size wasn't varied for this case."], "doubts": ["Some of these results are doubtful; see the notes after them."], "reacting_bonds": {"site_and_mechanism": "at the grafted Si, with the molecule's proton passed on by an OH bonded to one Si", "bonds_to_form": ["Si112–O131", "H132–O105", "H109–O123"], "bonds_to_break": ["O131–H132", "O105–H109", "Si112–O123"]}, "outcome": "One saddle was found on the path.", "values": [{"quantity": "barrier", "definition": "The energy of the saddle less that of the adsorbed complex. The path itself starts 1.16 eV above the latter, and no barrier between those two was calculated.", "eV": {"r²SCAN+rVV10": 1.22, "CCSD(T) on a cluster": 1.45, "HSE06-D3(BJ)": 1.35, "rev-vdW-DF2": 1.2, "RPBE": 1.36, "ωB97M-V on a cluster": 1.41}, "agreement": "The slab's 3 methods with dispersion span 0.15 eV, or 12% of r²SCAN+rVV10's value.", "zero_point_term_to_add_eV": {"r²SCAN+rVV10": -0.1}}, {"quantity": "saddle's energy from the gas", "definition": "The energy of the saddle less that of the reactants apart. It's negative where the saddle lies below the gas's level.", "eV": {"r²SCAN+rVV10": 0.41, "CCSD(T) on a cluster": 0.71, "HSE06-D3(BJ)": 0.6, "rev-vdW-DF2": 0.46, "RPBE": 1.07, "ωB97M-V on a cluster": 0.66}, "agreement": "The slab's 3 methods with dispersion agree on the sign, and span 0.19 eV, or 46% of r²SCAN+rVV10's value. RPBE, without dispersion, has the same sign as r²SCAN+rVV10.", "zero_point_term_to_add_eV": {"r²SCAN+rVV10": 0.02}}, {"quantity": "reverse barrier", "definition": "The energy of the saddle less that of the path's end.", "eV": {"r²SCAN+rVV10": 1.13, "CCSD(T) on a cluster": 1.35, "HSE06-D3(BJ)": 1.3, "rev-vdW-DF2": 1.11, "RPBE": 1.43, "ωB97M-V on a cluster": 1.32}, "agreement": "The slab's 3 methods with dispersion span 0.19 eV, or 17% of r²SCAN+rVV10's value.", "zero_point_term_to_add_eV": {"r²SCAN+rVV10": -0.1}}, {"quantity": "adsorption energy", "definition": "The energy of the adsorbed complex less that of the reactants apart. It's negative where the gas binds, before it reacts. Only places near the reacting sites were searched.", "eV": {"r²SCAN+rVV10": -0.82, "CCSD(T) on a cluster": -0.74, "HSE06-D3(BJ)": -0.75, "rev-vdW-DF2": -0.75, "RPBE": -0.29, "ωB97M-V on a cluster": -0.75}, "agreement": "The slab's 3 methods with dispersion agree on the sign, and span 0.07 eV, or 9% of r²SCAN+rVV10's value. RPBE, without dispersion, has the same sign as r²SCAN+rVV10.", "zero_point_term_to_add_eV": {"r²SCAN+rVV10": 0.12}}, {"quantity": "reaction energy", "definition": "The energy of the products apart less that of the reactants apart. It's negative where the step releases energy. The surface after was relaxed from this path's end, and may not be in its lowest form.", "eV": {"r²SCAN+rVV10": 0.32, "CCSD(T) on a cluster": 0.32, "HSE06-D3(BJ)": 0.28, "rev-vdW-DF2": 0.32, "RPBE": -0.07, "ωB97M-V on a cluster": 0.31}, "agreement": "The slab's 3 methods with dispersion agree on the sign, and span 0.04 eV, or 12% of r²SCAN+rVV10's value. RPBE, without dispersion, has the opposite sign to r²SCAN+rVV10.", "zero_point_term_to_add_eV": {"r²SCAN+rVV10": 0.05}}, {"quantity": "reaction energy to the lowest product found", "definition": "The same equation's energy, to the lowest product of a separate search over sites and conformers, which a learned potential proposed and DFT relaxed. No path to that product was calculated. This case's series take this value. Its route or site, before it relaxed: at the grafted Si, with the molecule's hydrogen going straight to the OEt. In it Si112 is bonded to O115, O98, O131 and O129; O131 is bonded to H133 and Si112.", "eV": {"r²SCAN+rVV10": 0.11, "HSE06-D3(BJ)": 0.13, "rev-vdW-DF2": 0.13, "RPBE": -0.12}, "agreement": "The slab's 3 methods with dispersion agree on the sign, and span 0.02 eV, or 18% of r²SCAN+rVV10's value. RPBE, without dispersion, has the opposite sign to r²SCAN+rVV10."}, {"quantity": "reaction energy before anything leaves", "definition": "The energy of the path's end less that of the reactants apart.", "eV": {"r²SCAN+rVV10": -0.72, "CCSD(T) on a cluster": -0.64, "HSE06-D3(BJ)": -0.7, "rev-vdW-DF2": -0.65, "RPBE": -0.36, "ωB97M-V on a cluster": -0.66}, "agreement": "The slab's 3 methods with dispersion agree on the sign, and span 0.07 eV, or 10% of r²SCAN+rVV10's value. RPBE, without dispersion, has the same sign as r²SCAN+rVV10.", "zero_point_term_to_add_eV": {"r²SCAN+rVV10": 0.12}}, {"quantity": "desorption energy of what leaves", "definition": "The energy of the products apart less that of the path's end. It includes the surface's relaxation afterwards, and no barrier to it was searched for.", "eV": {"r²SCAN+rVV10": 1.04, "CCSD(T) on a cluster": 0.96, "HSE06-D3(BJ)": 0.98, "rev-vdW-DF2": 0.98, "RPBE": 0.29, "ωB97M-V on a cluster": 0.97}, "agreement": "The slab's 3 methods with dispersion agree on the sign, and span 0.06 eV, or 6% of r²SCAN+rVV10's value. RPBE, without dispersion, has the same sign as r²SCAN+rVV10.", "zero_point_term_to_add_eV": {"r²SCAN+rVV10": -0.08}}], "rate_constants": {"about": "log₁₀ of rates in s⁻¹ over one saddle at one site, by harmonic transition-state theory. Each takes its method's energies, and r²SCAN+rVV10's quantum vibrations of the atoms that the zero-point terms cover, with those under 50 cm⁻¹ raised to that. The spread is that of the methods with dispersion. It isn't the whole error, since tunnelling, other paths, anharmonic motion and the other atoms' entropy are left out. None is given where a barrier is too low for the theory, or from a molecule that the method binds by under 3kT. They haven't been checked against measurements, and aren't rates of growth or etching.", "tables": [{"of": "From the gas over the saddle. It's for a free site and an ideal gas at 1 Torr, and holds while adsorbed molecules mostly desorb again. None is given where they would mostly fill the site.", "rates": [{"celsius": 100, "log10_per_second": {"r²SCAN+rVV10": -4.1, "CCSD(T) on a cluster": -8.1, "HSE06-D3(BJ)": -6.6, "rev-vdW-DF2": -4.7, "RPBE": -13.0, "ωB97M-V on a cluster": -7.5}, "spread_in_decades": 4.0}, {"celsius": 200, "log10_per_second": {"r²SCAN+rVV10": -3.0, "CCSD(T) on a cluster": -6.2, "HSE06-D3(BJ)": -5.0, "rev-vdW-DF2": -3.5, "RPBE": -10.1, "ωB97M-V on a cluster": -5.7}, "spread_in_decades": 3.2}, {"celsius": 300, "log10_per_second": {"r²SCAN+rVV10": -2.3, "CCSD(T) on a cluster": -5.0, "HSE06-D3(BJ)": -4.0, "rev-vdW-DF2": -2.7, "RPBE": -8.2, "ωB97M-V on a cluster": -4.6}, "spread_in_decades": 2.7}, {"celsius": 400, "log10_per_second": {"r²SCAN+rVV10": -1.8, "CCSD(T) on a cluster": -4.1, "HSE06-D3(BJ)": -3.3, "rev-vdW-DF2": -2.2, "RPBE": -6.8, "ωB97M-V on a cluster": -3.7}, "spread_in_decades": 2.3}]}, {"of": "From the adsorbed complex over the saddle. The molecule can desorb instead, so this doesn't rank gases by how readily they react.", "rates": [{"celsius": 100, "log10_per_second": {"r²SCAN+rVV10": -3.1, "CCSD(T) on a cluster": -6.2, "HSE06-D3(BJ)": -4.8, "rev-vdW-DF2": -2.8, "RPBE": -4.9, "ωB97M-V on a cluster": -5.6}, "spread_in_decades": 3.4}, {"celsius": 200, "log10_per_second": {"r²SCAN+rVV10": 0.0, "CCSD(T) on a cluster": -2.4, "HSE06-D3(BJ)": -1.3, "rev-vdW-DF2": 0.2, "RPBE": -1.4, "ωB97M-V on a cluster": -2.0}, "spread_in_decades": 2.6}, {"celsius": 300, "log10_per_second": {"r²SCAN+rVV10": 2.0, "CCSD(T) on a cluster": 0.0, "HSE06-D3(BJ)": 0.9, "rev-vdW-DF2": 2.2, "RPBE": 0.9, "ωB97M-V on a cluster": 0.4}, "spread_in_decades": 2.2}, {"celsius": 400, "log10_per_second": {"r²SCAN+rVV10": 3.4, "CCSD(T) on a cluster": 1.7, "HSE06-D3(BJ)": 2.5, "rev-vdW-DF2": 3.6, "RPBE": null, "ωB97M-V on a cluster": 2.1}, "spread_in_decades": 1.9}]}, {"of": "Backwards from the path's end over the saddle. The molecule can desorb instead, so this doesn't rank gases by how readily they react.", "rates": [{"celsius": 100, "log10_per_second": {"r²SCAN+rVV10": -2.0, "CCSD(T) on a cluster": -4.9, "HSE06-D3(BJ)": -4.3, "rev-vdW-DF2": -1.7, "RPBE": -6.0, "ωB97M-V on a cluster": -4.6}, "spread_in_decades": 3.2}, {"celsius": 200, "log10_per_second": {"r²SCAN+rVV10": 0.9, "CCSD(T) on a cluster": -1.4, "HSE06-D3(BJ)": -0.9, "rev-vdW-DF2": 1.1, "RPBE": -2.3, "ωB97M-V on a cluster": -1.1}, "spread_in_decades": 2.5}, {"celsius": 300, "log10_per_second": {"r²SCAN+rVV10": 2.8, "CCSD(T) on a cluster": 0.8, "HSE06-D3(BJ)": 1.2, "rev-vdW-DF2": 2.9, "RPBE": 0.1, "ωB97M-V on a cluster": 1.1}, "spread_in_decades": 2.1}, {"celsius": 400, "log10_per_second": {"r²SCAN+rVV10": 4.1, "CCSD(T) on a cluster": 2.4, "HSE06-D3(BJ)": 2.8, "rev-vdW-DF2": 4.2, "RPBE": 1.8, "ωB97M-V on a cluster": 2.6}, "spread_in_decades": 1.8}]}]}, "notes": ["HSE06-D3(BJ)'s exact exchange is on VASP's coarser grid (PRECFOCK = Fast). "], "states": {"about": "All of these are r²SCAN+rVV10's, unless a key names another method. An atom's number is its place in the cell, and a bonded neighbour is any atom within about 1.3 times the sum of the covalent radii, which at a saddle can be a mere contact. Energies count from the surface before the step, with any arriving gas far away. An imaginary wavenumber is from DFT's curvature along a direction that the optimiser's model gave, so its size is roughly a lower limit. Stiff vibrations are the harmonic ones above 1300 cm⁻¹, of the atoms around the reacting bonds alone. A slab's gap and edges are those of the whole thin slab at its k-points, surface states and underside included, so they aren't the material's own. Where a molecule has no bound empty level, its LUMO is a state of its box. The dipole is the whole cell's, and is positive where its positive end is on top. Bader's charges are from VASP's smooth valence density, in basins that critic2 found, and in tests lay up to 0.23 e from those of our DFT code (about 6% of Si's, and 10% of H's). ", "in_order": [{"state": "the surface before the step", "is": "a minimum", "lengths_Å": {"H109–O123": 1.83, "O105–H109": 0.98, "Si112–O123": 1.63}, "bonded_neighbours_Å": {"O105": "H109 0.98, Si82 1.62", "H109": "O105 0.98", "Si112": "O115 1.61, O98 1.62, O123 1.63, O129 1.64", "O123": "C122 1.45, Si112 1.63"}, "bader_charges_e": {"O105": -1.49, "H109": 0.68, "Si112": 3.23, "O123": -1.39}, "gap_eV": {"r²SCAN+rVV10": 5.93, "HSE06-D3(BJ)": 6.96}, "band_edges_from_the_vacuum_eV": {"r²SCAN+rVV10": {"highest_filled": -7.2, "lowest_empty": -1.26}, "HSE06-D3(BJ)": {"highest_filled": -8.05, "lowest_empty": -1.09}}, "dipole_e_Å": 0.18}, {"state": "the arriving gas", "is": "a molecule of H₂O", "lengths_Å": {"O131–H132": 0.96}, "stiff_vibrations_per_cm": [1629, 3778, 3882], "bonded_neighbours_Å": {"O131": "H132 0.96, H133 0.96", "H132": "O131 0.96"}, "bader_charges_e": {"O131": -1.25, "H132": 0.62}, "homo_lumo_gap_eV": {"r²SCAN+rVV10": 7.19, "HSE06-D3(BJ)": 7.95}}, {"state": "the adsorbed complex", "is": "a minimum off the path, the lowest that was found with the gas whole, which may lie at another site", "energy_eV": -0.82, "lengths_Å": {"O131–H132": 0.97, "O131–H101": 1.59, "H133–O106": 1.87}, "bonded_neighbours_Å": {"H101": "O97 1.01", "O106": "H110 0.97, Si83 1.63", "O131": "H133 0.97, H132 0.97", "H132": "O131 0.97", "H133": "O131 0.97"}, "bader_charges_e": {"H101": 0.7, "O106": -1.49, "O131": -1.32, "H132": 0.67, "H133": 0.67, "sum over the atoms from the gas": 0.02}, "gap_eV": {"r²SCAN+rVV10": 5.94, "HSE06-D3(BJ)": 7.0}, "dipole_e_Å": 0.09}, {"state": "the path's start", "is": "a minimum", "energy_eV": 0.34, "lengths_Å": {"Si112–O131": 1.83, "H132–O105": 1.58, "H109–O123": 1.61, "O131–H132": 1.01, "O105–H109": 1.01, "Si112–O123": 1.77}}, {"state": "the saddle", "is": "a saddle", "energy_eV": 0.41, "lengths_Å": {"Si112–O131": 1.78, "H132–O105": 1.38, "H109–O123": 1.26, "O131–H132": 1.08, "O105–H109": 1.17, "Si112–O123": 1.86}, "angles_deg": {"H132–O131–Si112": 114, "O123–Si112–O131": 84, "O131–H132–O105": 157, "H109–O105–H132": 81, "O105–H109–O123": 160, "Si112–O123–H109": 107}, "imaginary_wavenumber_per_cm": 609, "bonded_neighbours_Å": {"O105": "H109 1.17, Si82 1.61", "H109": "O105 1.17", "Si112": "O98 1.65, O129 1.65, O115 1.69, O131 1.78, O123 1.86", "O123": "C122 1.45, Si112 1.86", "O131": "H133 0.97, H132 1.08, Si112 1.78", "H132": "O131 1.08"}, "bader_charges_e": {"O105": -1.48, "H109": 0.65, "Si112": 3.24, "O123": -1.29, "O131": -1.5, "H132": 0.69}, "gap_eV": {"r²SCAN+rVV10": 5.18, "HSE06-D3(BJ)": 6.11}, "dipole_e_Å": 0.31}, {"state": "the path's end", "is": "a minimum", "energy_eV": -0.72, "lengths_Å": {"Si112–O131": 1.64, "H132–O105": 0.99, "H109–O123": 0.98, "O131–H132": 1.63, "O105–H109": 1.88, "Si112–O123": 3.49}, "bonded_neighbours_Å": {"O105": "H132 0.99, Si82 1.62", "H109": "O123 0.98", "Si112": "O115 1.61, O129 1.61, O98 1.64, O131 1.64", "O123": "H109 0.98, C122 1.45", "O131": "H133 0.97, Si112 1.64", "H132": "O105 0.99"}, "bader_charges_e": {"O105": -1.52, "H109": 0.65, "Si112": 3.23, "O123": -1.21, "O131": -1.5, "H132": 0.71}, "gap_eV": {"r²SCAN+rVV10": 5.78, "HSE06-D3(BJ)": 6.76}, "dipole_e_Å": 0.01}, {"state": "the surface after the step", "is": "a minimum", "lengths_Å": {"Si112–O131": 1.63, "H132–O105": 0.98, "O131–H132": 1.7}, "stiff_vibrations_per_cm": [3414, 3612, 3861], "bonded_neighbours_Å": {"O105": "H132 0.98, Si82 1.60", "Si112": "O115 1.61, O98 1.62, O129 1.63, O131 1.63", "O131": "H133 0.97, Si112 1.63", "H132": "O105 0.98"}, "bader_charges_e": {"O105": -1.52, "Si112": 3.22, "O131": -1.48, "H132": 0.71}, "gap_eV": {"r²SCAN+rVV10": 5.91, "HSE06-D3(BJ)": 6.86}, "band_edges_from_the_vacuum_eV": {"r²SCAN+rVV10": {"highest_filled": -7.18, "lowest_empty": -1.27}, "HSE06-D3(BJ)": {"highest_filled": -8.04, "lowest_empty": -1.17}}, "dipole_e_Å": 0.23}, {"state": "the leaving gas", "is": "a molecule of C₂H₆O", "lengths_Å": {"H109–O123": 0.96}, "bonded_neighbours_Å": {"H109": "O123 0.96", "O123": "H109 0.96, C122 1.43"}, "bader_charges_e": {"H109": 0.6, "O123": -1.16}, "homo_lumo_gap_eV": {"r²SCAN+rVV10": 6.3, "HSE06-D3(BJ)": 6.93}}]}, "structures": {"about": "Positions in Å of the reacting groups and the atoms that hold them, with the vacuum along +z. The slab is periodic in its plane, so two bonded atoms may be printed a cell apart. The minima and saddles are r²SCAN+rVV10's.", "the path's start": "Si82 3.44 2.73 12.77; O98 3.56 -1.49 13.77; O105 3.27 2.07 14.25; H109 3.92 1.36 14.55; Si112 3.05 -1.16 15.30; O115 1.57 -2.01 15.24; C121 5.90 1.58 16.44; C122 4.71 0.66 16.66; O123 4.34 0.06 15.41; H124 5.66 2.38 15.73; H125 6.19 2.05 17.38; H126 6.75 1.02 16.06; H127 4.96 -0.13 17.37; H128 3.86 1.22 17.06; O129 3.70 -1.95 16.60; O131 1.91 0.27 15.40; H132 2.21 1.11 14.92; H133 1.00 0.04 15.13", "the saddle": "Si82 3.44 2.70 12.80; O98 3.55 -1.46 13.77; O105 3.29 2.02 14.25; H109 3.97 1.16 14.66; Si112 2.96 -1.08 15.26; O115 1.52 -1.98 15.20; C121 5.91 1.71 16.33; C122 4.76 0.76 16.60; O123 4.33 0.17 15.34; H124 5.61 2.52 15.66; H125 6.24 2.15 17.27; H126 6.76 1.18 15.89; H127 5.06 -0.06 17.26; H128 3.91 1.28 17.05; O129 3.62 -1.77 16.60; O131 1.91 0.35 15.29; H132 2.31 1.21 14.79; H133 0.98 0.19 15.03", "the path's end": "Si82 3.48 2.72 12.83; O98 3.29 -1.45 13.82; O105 3.46 2.12 14.33; H109 4.84 1.09 15.10; Si112 2.45 -1.22 15.21; O115 1.23 -2.27 15.32; C121 6.93 2.46 15.57; C122 6.24 1.44 16.44; O123 5.42 0.54 15.66; H124 6.20 3.07 15.03; H125 7.54 3.13 16.18; H126 7.58 1.98 14.84; H127 6.96 0.80 16.96; H128 5.60 1.92 17.20; O129 3.48 -1.33 16.44; O131 1.80 0.28 15.19; H132 2.75 1.49 14.63; H133 0.92 0.46 14.82"}, "notes_on_the_results": {"doubts": ["The path's start lies 1.16 eV above the adsorbed complex. No path up to it was converged, so a higher saddle may lie there. Or a much easier way may start from that complex."]}, "run_times": ["search for the lowest product with the learned potential PET-MAD and D3(BJ), 3 runs (133 to 145 atoms): 754 to 932 s each on 16 vCPUs (AMD EPYC).", "first guesses at the step's saddles with the learned potential PET-MAD and D3(BJ), 3 runs (133 to 145 atoms): 722 to 790 s each on 16 vCPUs (AMD EPYC).", "relaxations with a learned potential, and not DFT, 4 runs (124 to 136 atoms): 33 to 92 s each on one shared H100.", "checks of the proposed structures with the learned potential PET-MAD and D3(BJ), 4 runs (133 to 145 atoms): 70 to 3,042 s each on 8 vCPUs (AMD EPYC, Intel Xeon).", "search for the step's paths with the learned potential PET-MAD and D3(BJ) (133 atoms): 7,475 s on 16 vCPUs (AMD EPYC).", "searches for saddles and their ends with a learned potential, and not DFT, 3 runs (133 atoms): 24 to 281 s each on one shared H100.", "single points of a molecule or a capped cluster in HSE06-D3(BJ), ωB97M-V, r²SCAN+rVV10, in a triple-zeta basis, in PySCF, 7 runs (3 to 24 atoms): 15 to 236 s each on 8 vCPUs (AMD EPYC).", "CCSD(T) of a molecule or a capped cluster in a triple-zeta basis, with MP2 in a quadruple-zeta one, in PySCF, 5 runs (15 to 24 atoms): 171 to 2,670 s each on 16 vCPUs (AMD EPYC, Intel Xeon).", "CCSD(T) of a molecule or a capped cluster in a triple-zeta basis, with MP2 in a quadruple-zeta one, in PySCF, 2 runs (3 to 9 atoms): 9 to 25 s each on 8 vCPUs (AMD EPYC)."]}